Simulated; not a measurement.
{"formula": "Li2PtAu5", "space_group": "I4/mmm", "property": "optical response and colour of a metal", "method": {"name": "r²SCAN", "program": "dft", "known_error": "In our tests on 21 metals, its reflectance near 633 nm missed the measured one by 4 percentage points in the median, but by 19 to 28 in copper, TiN and AuAl₂, and in an earlier test by 38 in VN."}, "notes": ["The spectrum is that of independent particles, without local fields or spin–orbit coupling. The free electrons' damping isn't calculated, but taken as 0.1 eV. The transitions between bands are smeared by 0.1 eV, and their lifetimes, which would smooth peaks and dips, are left out.", "A reflectance is a flat surface's at normal incidence, and the colour is that of its mirror reflection in daylight. They and ε are means over polarisations. The film is free-standing and has that mean ε, and the sunlight is AM1.5G. The sphere is far smaller than the wavelength, and a value for a range is a mean over photon energy.", "r²SCAN puts the filled d bands of Au too high, so any transitions from them begin too low, in a true metal by some tenths of an eV.", "The lowest plasmon is taken as the first energy at which ε₁ rises through zero with an ε₂ under 2, or under 5 if that zero is sharp."], "structure": {"cell": {"a": 5.663, "c": 7.935}, "sites": [["Li", "4c", 0, 0.5, 0], ["Pt", "2a", 0, 0, 0], ["Au", "2b", 0, 0, 0.5], ["Au", "8f", 0.25, 0.25, 0.25]], "relaxed_in": "r²SCAN", "starting_structure": "a calculated one from the Alexandria database"}, "values": {"unscreened_plasma_energy_of_free_electrons_eV": 6.04, "polarisation_of_plasmon_and_onset": "none, as they are those of the mean ε", "lowest_plasmon_eV": null, "interband_onset_eV": null, "reflectance_percent": {"450 nm": 53, "550 nm": 63, "633 nm": 67, "650 nm": 68}, "permittivity_at_633_nm": {"ε1": -11, "ε2": 15}, "interband_ε2": {"0.5 eV": 75, "0.75 eV": 44, "1 eV": 34, "1.25 eV": 37, "1.5 eV": 22, "2 eV": 14, "3 eV": 9.6, "5 eV": 5.0}, "plasmonic_quality_−ε1/ε2_at_633_nm": 0.76, "colour_CIELAB": {"L*": 83, "a*": 0, "b*": 9, "C*": 9}, "sunlight_absorbed_by_an_opaque_piece_percent": 30, "daylight_through_a_10_nm_film_percent": 31, "width_of_hyperbolic_range_eV": 0.0, "absorption_of_a_small_sphere_in_water_um2_per_um3": {"400 to 700 nm": 22, "700 to 1350 nm": 3.6}, "mean_interband_ε2_from_800_to_2500_nm": 40}, "ground_state": {"method": "r²SCAN", "program": "dft", "energy_above_hull_meV_per_atom": 1, "magnetic_order": "none"}, "notes_on_the_results": {"notes": ["The free electrons' plasma energy is 6.04 eV (6.0 across c and 6.1 along c). The mean ε₁ first rises through zero at 7.73 eV, but with an ε₂ of 2.5 that is too damped to count as a plasmon. With such a loss a zero counts only if its width is under a fifth of its energy, and this one's width is 5.40 eV. The mean ε has no plasmon up to 24 eV.", "The mean ε₂ of the transitions between bands is already over 1 at 0.3 eV, the lowest energy that is looked at, so no onset is given.", "The absorption of a small sphere of it in water has no strong, clear peak between 0.5 and 5 eV, but rises to 97 μm² per μm³ by 5 eV. The sphere's plasmon needs ε₁ near −3.5 and a small ε₂."]}, "run_times": {"this_property": ["r²SCAN single point with independent-particle optics (8 atoms, 8×8×8 k-mesh, 105 bands, k·p interpolation between the k-points): 48 s on 4 vCPUs (Intel Xeon)."]}}